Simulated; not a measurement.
{"formula": "Ba2HoSbO6", "space_group": "Fm-3m", "property": "electric field gradients and quadrupole couplings", "method": {"name": "r²SCAN", "program": "our DFT code", "known_error": "In our tests on 74 crystals, 83 quadrupole couplings of various elements lay typically 10% from the measured ones, and within 25% four times in five, though small ones can be far off."}, "notes": ["The gradients are for atoms at rest. Vzz is the tensor's principal value of largest size. A coupling is the size of eQVzz/h, for the isotope's tabulated quadrupole moment Q (Stone, IAEA, INDC(NDS)-0833, 2021).", "Spin–orbit coupling is left out, which can move the gradients at and beside Sb. In our tests it moved some heavy elements' by next to nothing, and Bi's in Bi₂Se₃ by over half.", "Any hyperfine field from the 4f moments of Ho is left out.", "The remaining notes are on the crystal's structure and ground state.", "Ho is calculated as trivalent, with its 4f electrons held in the core, so their moment and levels are left out. Its PAW file is pslibrary's, regenerated with an added f projector that was set by agreement with VASP.", "The gap in r²SCAN is usually too narrow, but the 4f levels that are left out, above all Pr's and Tb's, can really lie inside a wide gap, and make the real one narrower still.", "The ground state's values with spin–orbit coupling are our DFT code's without it, plus the changes that VASP finds in r²SCAN, since our DFT code can't add it with our PAW files that hold 4f electrons in the core."], "values": {"sites": {"Ba": {"Vzz_1e21_V_per_m2": 0.0}, "Ho": {"Vzz_1e21_V_per_m2": 0.0}, "Sb": {"Vzz_1e21_V_per_m2": 0.0}, "O": {"Vzz_1e21_V_per_m2": 6.57, "asymmetry": 0.0, "Vzz_axis": "along ⟨100⟩ (along its bonds to Ho and Sb)", "isotope": "17O", "quadrupole_coupling_size_MHz": 4.07, "highest_NQR_line_MHz": 1.22}}}, "structure": {"cell": {"a": 8.412}, "sites": [["Ba", "8c", 0.25, 0.25, 0.25], ["Ho", "4a", 0, 0, 0], ["Sb", "4b", 0.5, 0.5, 0.5], ["O", "24e", 0.2632, 0, 0]], "relaxed_in": "r²SCAN", "starting_structure": "a calculated one from the Materials Project"}, "ground_state": {"method": "r²SCAN", "program": "our DFT code", "energy_above_hull_meV_per_atom": 0, "magnetic_order_without_4f_moments": "none"}, "notes_on_the_results": {"notes": ["Among the atoms of O, Vzz lies along 3 different directions.", "By Löwdin's projections, O's p orbital along the axis of Vzz holds 1.56 electrons, and the two across it 1.74 each on average. These counts move charge from anions to cations, so they compare only between sites with like neighbours, and to about 0.03 electron. In our tests an imbalance of under 0.2 electron followed the gradient poorly."]}, "run_times": {"this_property": ["Our DFT code, r²SCAN single point with electric field gradients (10 atoms, 7×7×7 k-mesh): 5 s on 4 vCPUs (AMD EPYC).", "Our DFT code, r²SCAN single point (10 atoms, 7×7×7 k-mesh): 7 s on 4 vCPUs (AMD EPYC).", "Together these used 48 vCPU-seconds."]}}